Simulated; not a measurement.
{"material": "rutile TiO₂ with 1 Sc for Ti and 1 Ta for Ti in 16 formula units, in the lowest arrangement found, stress-free", "wanted": "its permittivity, soft modes and gap, as a capacitor's dielectric", "series": ["rutile TiO₂ with 1 M for Ti and 1 Ta for Ti in 16 formula units, in the lowest arrangement found, stress-free: M changes", "rutile TiO₂ with 1 Sc for Ti in 16 formula units, made neutral, in the lowest arrangement found, stress-free: what makes it neutral changes", "rutile TiO₂ with 1 Sc for Ti and 1 M for Ti in 16 formula units, in the lowest arrangement found, stress-free: M changes", "rutile TiO₂ with n times 1 Sc for Ti and 1 Ta for Ti, in the lowest arrangement found, stress-free: the share changes"], "method": "Plane-wave PAW DFT in VASP 6.6.1 (a patched build, r10), at 0 K and without spin, in a neutral periodic cell, Ti₁₄ScTaO₃₂. It has a cutoff of 600 eV, mostly the GW potentials, a correction for Pulay stress, and 8 k-points, moved a quarter of a step off Γ. The learned potential PET-MAD relaxed all 6 distinct arrangements of the added and missing atoms. It then searched for distortions from 190 shaken starts, and PBEsol relaxed its lowest 6 minima and went on from the lowest. The arrangements had two searches, of which the second and longer favoured symmetric ones, and replaced the first only if PBEsol put it 3 meV per formula unit lower. Each functional relaxed the atoms and the lattice itself, and went on downhill wherever a vibration at Γ was unstable, alone or with a strain, whose stiffness was taken from the learned potential. So only distortions with this cell's period were tried. Force constants are by central differences: along all 141 directions in PBEsol, and along the soft and polar ones (28 in r²SCAN+rVV10 and 32 in the LDA) in the others, with PBEsol's between the rest. Optical permittivities and Born charges are by perturbation theory, which VASP doesn't have for meta-GGAs. So each permittivity that is labelled r²SCAN+rVV10 has that functional's structure and forces, but PBEsol's optical part and Born charges on that structure. For fields of 1 MV/cm, the atoms are relaxed at fixed strain under the field's forces on their zero-field Born charges, with the symmetry that the field leaves. Gaps are on a finer mesh through Γ. A hybrid's is for the r²SCAN+rVV10 structure, as PBEsol's gap there plus the hybrid's change from it on a coarse mesh. The dielectric-dependent hybrid is PBE0 with its share of exact exchange set to 1 over PBEsol's mean optical permittivity there.", "definitions": "Permittivities are relative and at fixed strain, for one domain with classical ions at 0 K, and have no part from moving walls, hopping defects or carriers. a, b and c are the conventional axes of the ideal rutile structure, as this cell deforms them. Where it shears them, values along a, b and c are along the three perpendicular directions that lie nearest to them. A mean is a third of the trace. A numerical range is for every force constant being 0.1 eV/Å² stiffer or softer, and a permittivity is given as over a value where a direction that carries a dipole is too flat to resolve. The permittivity between two fields is the change in electric displacement over the change in field, each applied to the relaxed cell. An axis's soft mode is the lowest transverse vibration that gives at least a tenth of the ions' permittivity along it, or else the one that gives most. Where several give about a tenth, a slight change in the forces can change which that is. A negative frequency is an imaginary one. A polar distortion is one that allows a polarisation which the ions on their ideal sites wouldn't, and may be only a dopant's off-centring. Shifts are from the nearest ideal sites, less the anions' mean shift. Their polarisation has no part from the electrons, and includes that of the atoms that move around a dopant or vacancy, which isn't ferroelectricity. Space groups hold within 0.012 Å, and coordinations are Hoppe's effective ones. A cell's framework is the bonds of the cations on Ti's sites, up to 1.3 times each one's mean length. The cell counts as its phase while it keeps most of the ideal framework's bonds, gains few others, and keeps roughly its shape, so it may be tilted, distorted, or rebuilt around a dopant.", "known_errors": ["Against measurements, where the first method is judged by marks that were set beforehand. In these checks alone, a cell with any polar distortion counts as having a 1/ε of 0, since none of the measured crystals is ferroelectric.", "1/ε of rutile, anatase, SnO₂ and GeO₂ at room temperature, in r²SCAN+rVV10, PBEsol and the LDA: 7 values are off by a mean 27%, 31% and 21%, or with signs −23%, −31% and −19% (mark 20%). That misses.", "1/ε of rutile, titanates and BaZrO₃ under 50 K, in r²SCAN+rVV10, PBEsol and the LDA: 6 values are off by a mean 32%, 49% and 31%, or with signs −27%, −49% and −2.7% (mark 20%). That misses.", "1/ε between undoped oxides or their axes, in r²SCAN+rVV10, PBEsol and the LDA: 20 changes are off by 23%, 24% and 26% of their mean size (mark 50%); the sign is right in 20, 20 and 20 of 20 (mark 80%). That passes. Scored again afterwards, with each polar cell's own permittivity: 20 changes are off by 24%, 26% and 26% of their mean size; the sign is right in 20, 19 and 20 of 20.", "1/ε with doping or alloying, in rutile, perovskites and MgO, where Al in rutile has only a sign, in r²SCAN+rVV10, PBEsol and the LDA: 7 changes are off by 132%, 122% and 136% of their mean size (mark 50%); the sign is right in 8, 5 and 7 of 10 (mark 80%). That misses. Scored again afterwards, with each polar cell's own permittivity: 7 changes are off by 62%, 72% and 63% of their mean size; the sign is right in 8, 6 and 7 of 10.", "SrTiO₃'s permittivity between ±1 MV/cm at room temperature, from a fit that is probably extrapolated, and which of two directions in rutile a field lowers more, in r²SCAN+rVV10, PBEsol and the LDA: 1 value is off by 39%, 54% and 17%, or with signs 39%, 54% and 17% (mark 30%); the sign is right in 1, 1 and 1 of 1 (mark 100%). That misses.", "Undoped oxides' soft modes at room temperature, in r²SCAN+rVV10, PBEsol and the LDA: 11 values are off by a mean 17%, 27% and 15%, or with signs −14%, −27% and −9% (mark 15%). That misses.", "Undoped oxides' lattice constants at room temperature, in r²SCAN+rVV10, PBEsol and the LDA: 12 values are off by a mean 0.2%, 0.3% and 1.2%, or with signs −0.2%, −0.3% and −1.2% (mark 0.5%). That passes.", "Undoped oxides' optical permittivity, which for the first method is PBEsol's on its structure, in r²SCAN+rVV10, PBEsol and the LDA: 7 values are off by a mean 15%, 16% and 15%, or with signs 15%, 16% and 15% (mark 10%). That misses.", "Undoped oxides' gaps, mostly optical ones, in HSE06, the dielectric-dependent hybrid, r²SCAN+rVV10, PBEsol and the LDA: 18 values are off by a mean 8%, 6%, 29%, 42% and 40%, or with signs −2.6%, 3.0%, −29%, −42% and −40% (mark 10%); 11 changes are off by 38%, 20%, 38%, 48% and 43% of their mean size (mark 50%); the sign is right in 10, 11, 10, 9 and 10 of 11 (mark 80%). That passes.", "Undoped rutile TiO₂ is much too soft here. Its permittivity in r²SCAN+rVV10 is about 270 along a and 440 along c, against a measured 90 and 167 at room temperature, and 115 and 251 at 4 K (Samara and Peercy). So it probably turns polar too readily with strain or dopants. In PBEsol even the stress-free crystal distorts, by its vibration at (½, ½, ¼), which the real one doesn't.", "A ferroelectric cell's permittivity is that of one frozen domain. So a dopant or strain that makes it more polar can lower it here, and yet raise it at room temperature, by bringing the Curie point nearer. No such permittivity has a check against measurements.", "A finer k-mesh moved a soft mode's force constant by up to 0.1 eV/Å² in rutile, anatase and SrTiO₃, which is about 3% of a permittivity of 100, and 30% of one of 1,000. Equivalent axes can differ by as much. Four cases were repeated whole on finer meshes, which moved their gaps by under 1%.", "In the first 63 repeats in Quantum ESPRESSO, with other potentials, PBEsol's 1/ε differed by a median 3%. Soft crystals differed more: KTaO₃'s permittivity was about 330 here and 2,500 there, and BaO's 109 and 75.", "A doped cell is one arrangement, and not an average over them. So the arrangement, and the cell's shape, can decide the sign of a change, and of a trend with the share.", "The learned potential slightly favours polar forms. Of the first 135 cells that were searched again from another seed, two ended lower, by 1 and 4 meV per formula unit. "], "doubts": ["Some of these results are doubtful; see the notes after them."], "principal_static_permittivities": {"LDA": [333, 378, 940]}, "its_share_of_the_ions'_permittivity": {"LDA": [0.31, 0.31, 0.77]}, "gap_eV": {"LDA": 1.88, "HSE06": 3.43, "dielectric-dependent hybrid": 3.09}, "dielectric-dependent_hybrid's_share_of_exact_exchange": 0.134, "space_group": {"r²SCAN+rVV10": "Fmm2, whose arrangement is itself polar", "PBEsol": "Fmm2, whose arrangement is itself polar", "LDA": "Fmm2, barely polar"}, "a_b_c_A": {"LDA": [4.572, 4.572, 2.944]}, "angles_deg": {"LDA": [90.0, 90.0, 90.0]}, "volume_per_formula_unit_A3": {"LDA": 30.77}, "polarisation_of_the_ions'_shifts_by_formal_charges_uC_per_cm2": {"LDA": 0.0}, "notes_on_the_results": {"doubts": ["In r²SCAN+rVV10 and PBEsol a vibration that carries a dipole is so soft that the static permittivity along b (the most polarisable axis in PBEsol) is uncertain by more than 20%.", "The functionals differ more than twofold on the static permittivity along b (the most polarisable axis in PBEsol).", "The functionals differ more than twofold on the polarisation of its ions' shifts, so their static permittivities are for different states.", "In r²SCAN+rVV10 and PBEsol the cell is polar, so its permittivity may be a frozen ferroelectric's, and far from that at room temperature.", "In r²SCAN+rVV10 a vibration is so flat that the space group, and the directions of any tilts or polarisation, aren't settled."]}, "run_times": ["a search with the learned potential PET-MAD, 3 runs (48 atoms): 136 to 245 s each on 16 vCPUs (AMD EPYC).", "a search with the learned potential PET-MAD, 3 runs (48 atoms): 159 to 478 s each on 32 vCPUs (AMD EPYC, Intel Xeon).", "PBEsol relaxation in VASP, 20 runs (48 atoms): 122 to 1,146 s each on 32 vCPUs (AMD EPYC, Intel Xeon).", "PBEsol forces on displaced atoms in VASP, 12 runs (48 atoms): 958 to 2,659 s each on 32 vCPUs (AMD EPYC, Intel Xeon).", "r²SCAN+rVV10 relaxation in VASP, 4 runs (48 atoms): 403 to 2,972 s each on 32 vCPUs (AMD EPYC, Intel Xeon).", "PBEsol permittivity and Born charges by perturbation theory in VASP, 3 runs (48 atoms): 1,959 to 4,838 s each on 32 vCPUs (AMD EPYC).", "r²SCAN+rVV10 forces on displaced atoms in VASP, 11 runs (48 atoms): 904 to 2,441 s each on 32 vCPUs (AMD EPYC, Intel Xeon).", "r²SCAN+rVV10 relaxation under constant forces in VASP, 3 runs (48 atoms): 2,087 to 2,628 s each on 32 vCPUs (AMD EPYC, Intel Xeon).", "r²SCAN+rVV10 levels on a fine mesh in VASP (48 atoms): 989 s on 32 vCPUs (Intel Xeon).", "PBEsol relaxation under constant forces in VASP, 2 runs (48 atoms): 990 to 1,292 s each on 32 vCPUs (AMD EPYC).", "PBEsol levels on a fine mesh in VASP, 4 runs (48 atoms): 782 to 1,039 s each on 32 vCPUs (AMD EPYC, Intel Xeon).", "LDA relaxation in VASP, 5 runs (48 atoms): 265 to 1,277 s each on 32 vCPUs (AMD EPYC).", "LDA forces on displaced atoms in VASP, 6 runs (48 atoms): 415 to 3,293 s each on 32 vCPUs (AMD EPYC).", "LDA permittivity and Born charges by perturbation theory in VASP (48 atoms): 3,223 s on 32 vCPUs (Intel Xeon).", "LDA relaxation under constant forces in VASP, 2 runs (48 atoms): 527 to 1,273 s each on 32 vCPUs (AMD EPYC, Intel Xeon).", "LDA levels on a fine mesh in VASP (48 atoms): 645 s on 32 vCPUs (Intel Xeon).", "HSE06 single point in VASP, 3 runs (48 atoms): 3,685 to 5,442 s each on 32 vCPUs (AMD EPYC).", "dielectric-dependent hybrid single point in VASP (48 atoms): 1,946 s on 32 vCPUs (AMD EPYC)."]}